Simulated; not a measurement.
{"material": "amorphous Al₂Hf₂O₇ on AlGaAs₂", "family": "amorphous insulators on silicon, germanium and other cubic channels", "design": {"channel": "AlGaAs2", "host": "Hf", "guest": "Al", "share": 0.5, "nitrogen": 0}, "what": "one cell of amorphous Al₂Hf₂O₇", "formula": "Al20Hf20O70", "method": "Quenched from the melt with the learned potential PET-MAD, which also gave the vibrations, and relaxed with its cell in r²SCAN (our DFT code). The gap with vibrations is from one snapshot, so its difference from the gap at rest is noisy. A gap is at Γ. It passes over one filled level for every 20 anions, and up to as many empty ones that are spread over fewer than ten atoms. The optical permittivity is from r²SCAN in VASP.", "check_against_measurements": {"summary": "This method failed its check, against internal photoemission from one group on 12 channels and photoemission from seven groups on silicon. Between channels, a change in the insulator's conduction edge over the channel's valence edge was 0.68 eV off (root mean square), where 0.5 was allowed and predicting no change gives 0.70. A change of insulator was 0.69 eV off for electrons, against 0.64, and 0.87 for holes, against 0.92. Without silica, both were about twice as far off as predicting no change. Against internal photoemission, the conduction edges of insulators other than silica lay 0.5 eV too low on silicon, on average, and 0.5 eV too high on germanium. Barriers for holes were 0.7 eV too high on average, and Al₂O₃'s and HfO₂'s on silicon 0.9 to 2.3 eV too high. Nine of the alloy channels weren't compared, SiGe among them. The channel's gap, which the barrier for electrons subtracts, is unchecked, as are the density, the permittivity and the bonds.", "properties": {}}, "caveats": ["By our own rule, a cell is partly crystallised if its cations' strongest Bragg peak is over half a perfect crystal's. Glassy ones have 0.15 to 0.4 of it, and some lie between.", "The hybrid's gaps of these glasses can miss those of real films by about 2 eV either way. Silica's is 9.9 eV against a measured 8.9 (Afanas'ev and Stesmans, 2000)."], "quench_ps": 13.8, "partly_crystallised": false, "density_g_cm3": 6.605, "optical_permittivity_zz": 3.562, "gap_ev": {"r2scan": 4.712, "hse06": 5.762, "dielectric_dependent_pbe0": 6.805, "dielectric_dependent_pbe0_with_vibrations": 6.727}, "cations": {"Al": {"anions_around": 4.6, "median_bond_angstrom": 1.808}, "Hf": {"anions_around": 6.6, "median_bond_angstrom": 2.128}}, "largest_force_left_ev_angstrom": 0.027, "structure_from_learned_potential": {"lattice_angstrom": [[10.969, 0.0, 0.0], [0.0, 10.969, 0.0], [0.0, 0.0, 10.969]], "sites_fractional": [["O", 0.7333, 0.0689, 0.5958], ["O", 0.1967, 0.3906, 0.5133], ["O", 0.6521, 0.5876, 0.9944], ["O", 0.3392, 0.4156, 0.8279], ["O", 0.7647, 0.4829, 0.4072], ["Al", 0.8196, 0.0378, 0.1985], ["O", 0.9248, 0.3694, 0.2627], ["O", 0.1515, 0.3417, 0.2653], ["O", 0.6757, 0.3422, 0.1348], ["Hf", 0.7596, 0.6913, 0.4604], ["O", 0.778, 0.2688, 0.4911], ["Al", 0.0032, 0.8765, 0.5022], ["O", 0.9471, 0.9695, 0.6215], ["O", 0.0989, 0.3746, 0.765], ["Al", 0.164, 0.6685, 0.1069], ["O", 0.5368, 0.0443, 0.3837], ["Al", 0.573, 0.4523, 0.0598], ["Hf", 0.0218, 0.2868, 0.1284], ["Al", 0.4526, 0.0719, 0.9956], ["Hf", 0.3657, 0.3648, 0.4787], ["Al", 0.0525, 0.5765, 0.55], ["O", 0.4783, 0.087, 0.1586], ["O", 0.2531, 0.5694, 0.0053], ["Al", 0.0926, 0.2955, 0.6023], ["O", 0.6015, 0.36, 0.9145], ["O", 0.0302, 0.2406, 0.4404], ["O", 0.8345, 0.9655, 0.8917], ["O", 0.9274, 0.3914, 0.9888], ["O", 0.8566, 0.4587, 0.7594], ["O", 0.9713, 0.2012, 0.6629], ["O", 0.0308, 0.0089, 0.414], ["Al", 0.6453, 0.6961, 0.8633], ["O", 0.1642, 0.0802, 0.7969], ["O", 0.3743, 0.4604, 0.3225], ["O", 0.5406, 0.5664, 0.1803], ["O", 0.3862, 0.1787, 0.8895], ["Hf", 0.8917, 0.1153, 0.5039], ["Hf", 0.98, 0.0526, 0.7855], ["Hf", 0.266, 0.4503, 0.165], ["O", 0.5039, 0.8007, 0.2331], ["Hf", 0.9407, 0.8252, 0.9468], ["O", 0.1289, 0.7817, 0.5043], ["O", 0.4316, 0.2592, 0.629], ["O", 0.4497, 0.4924, 0.5895], ["O", 0.6925, 0.9421, 0.1859], ["Hf", 0.7285, 0.2319, 0.9776], ["O", 0.3372, 0.2137, 0.3616], ["Al", 0.9505, 0.3458, 0.8255], ["Hf", 0.2809, 0.7536, 0.6216], ["O", 0.9792, 0.4277, 0.5455], ["O", 0.6821, 0.8347, 0.5221], ["O", 0.623, 0.8523, 0.7717], ["O", 0.8672, 0.2088, 0.8593], ["Hf", 0.7499, 0.3253, 0.3115], ["Al", 0.3257, 0.312, 0.9515], ["O", 0.6139, 0.0821, 0.9453], ["Hf", 0.6011, 0.1724, 0.549], ["Hf", 0.5126, 0.4099, 0.7539], ["Al", 0.5441, 0.6248, 0.6025], ["O", 0.2816, 0.9239, 0.6876], ["O", 0.0743, 0.5308, 0.1312], ["O", 0.0683, 0.1268, 0.1989], ["Hf", 0.109, 0.9492, 0.1533], ["Hf", 0.3242, 0.1066, 0.6957], ["O", 0.0183, 0.601, 0.8774], ["Hf", 0.211, 0.8991, 0.869], ["O", 0.0365, 0.8542, 0.7985], ["O", 0.8479, 0.1682, 0.102], ["O", 0.5669, 0.2789, 0.3794], ["Hf", 0.79, 0.4264, 0.5846], ["Al", 0.8961, 0.6163, 0.7589], ["O", 0.6364, 0.8161, 0.9851], ["O", 0.3551, 0.9511, 0.9662], ["Al", 0.1731, 0.6963, 0.362], ["O", 0.1343, 0.7995, 0.0218], ["O", 0.8071, 0.1271, 0.3301], ["O", 0.0586, 0.9973, 0.9768], ["Al", 0.6764, 0.9406, 0.8917], ["Al", 0.5741, 0.891, 0.625], ["Hf", 0.1997, 0.5445, 0.8279], ["Al", 0.0461, 0.3992, 0.3825], ["Al", 0.9581, 0.5477, 0.0238], ["Al", 0.475, 0.168, 0.3012], ["O", 0.2376, 0.9859, 0.2733], ["O", 0.7678, 0.6954, 0.267], ["O", 0.4152, 0.3793, 0.0725], ["O", 0.925, 0.6565, 0.6057], ["Al", 0.9155, 0.7641, 0.2403], ["O", 0.9003, 0.6895, 0.0799], ["O", 0.1873, 0.3177, 0.0339], ["Hf", 0.6459, 0.7159, 0.1362], ["O", 0.0783, 0.5661, 0.391], ["O", 0.1758, 0.5938, 0.6492], ["O", 0.3154, 0.6904, 0.4431], ["O", 0.573, 0.6395, 0.4374], ["Al", 0.5499, 0.9552, 0.2508], ["O", 0.5494, 0.5922, 0.7752], ["O", 0.907, 0.7959, 0.4028], ["O", 0.2681, 0.6393, 0.2254], ["O", 0.0848, 0.7678, 0.2404], ["Hf", 0.442, 0.6399, 0.3198], ["O", 0.7044, 0.5884, 0.6139], ["O", 0.9224, 0.9134, 0.1635], ["Hf", 0.1683, 0.1307, 0.3669], ["O", 0.4944, 0.0348, 0.6349], ["O", 0.8103, 0.7147, 0.8458], ["O", 0.4641, 0.7661, 0.6162], ["O", 0.2104, 0.1616, 0.5676], ["O", 0.2649, 0.7226, 0.8098], ["O", 0.6495, 0.325, 0.6636]]}, "structure_after_r2scan": {"lattice_angstrom": [[11.028, -0.265, -0.109], [-0.265, 10.789, -0.17], [-0.109, -0.17, 11.059]], "sites_fractional": [["O", 0.7181, 0.0608, 0.5912], ["O", 0.1981, 0.3841, 0.5017], ["O", 0.6493, 0.592, 0.9991], ["O", 0.3399, 0.416, 0.8299], ["O", 0.7689, 0.4838, 0.4025], ["Al", 0.8204, 0.0339, 0.1944], ["O", 0.9274, 0.3631, 0.2699], ["O", 0.151, 0.3403, 0.2645], ["O", 0.6736, 0.3508, 0.1389], ["Hf", 0.7515, 0.6871, 0.4508], ["O", 0.7764, 0.2655, 0.4916], ["Al", 0.0025, 0.87, 0.5077], ["O", 0.9395, 0.964, 0.623], ["O", 0.1042, 0.3724, 0.7597], ["Al", 0.1615, 0.6644, 0.1068], ["O", 0.5342, 0.054, 0.3805], ["Al", 0.5689, 0.4552, 0.0623], ["Hf", 0.0174, 0.2859, 0.1291], ["Al", 0.464, 0.0813, 0.9905], ["Hf", 0.3685, 0.3726, 0.4754], ["Al", 0.056, 0.5898, 0.5497], ["O", 0.4835, 0.0958, 0.1563], ["O", 0.253, 0.5686, 0.0076], ["Al", 0.0959, 0.2951, 0.5977], ["O", 0.6017, 0.3628, 0.915], ["O", 0.024, 0.2355, 0.4431], ["O", 0.8433, 0.9613, 0.9039], ["O", 0.8978, 0.3855, 0.004], ["O", 0.8607, 0.4471, 0.7575], ["O", 0.9672, 0.2038, 0.6638], ["O", 0.0267, 0.0022, 0.4197], ["Al", 0.6538, 0.6948, 0.8661], ["O", 0.1649, 0.0798, 0.7984], ["O", 0.371, 0.465, 0.3218], ["O", 0.5237, 0.576, 0.1734], ["O", 0.3914, 0.1813, 0.8822], ["Hf", 0.8835, 0.107, 0.5027], ["Hf", 0.9825, 0.043, 0.7906], ["Hf", 0.2663, 0.4485, 0.1623], ["O", 0.4947, 0.8098, 0.2327], ["Hf", 0.9437, 0.8206, 0.9542], ["O", 0.1231, 0.7712, 0.515], ["O", 0.4296, 0.2618, 0.6232], ["O", 0.4422, 0.4993, 0.5978], ["O", 0.6865, 0.9397, 0.1809], ["Hf", 0.7431, 0.2566, 0.9804], ["O", 0.3362, 0.2132, 0.3637], ["Al", 0.9524, 0.3219, 0.7882], ["Hf", 0.2919, 0.7529, 0.625], ["O", 0.9843, 0.4292, 0.5455], ["O", 0.6826, 0.8348, 0.51], ["O", 0.6456, 0.8619, 0.7641], ["O", 0.879, 0.1986, 0.8641], ["Hf", 0.7527, 0.3205, 0.3098], ["Al", 0.3196, 0.3083, 0.9476], ["O", 0.6226, 0.0909, 0.9445], ["Hf", 0.5945, 0.1768, 0.5453], ["Hf", 0.5122, 0.4089, 0.7551], ["Al", 0.5472, 0.63, 0.6057], ["O", 0.2794, 0.9235, 0.691], ["O", 0.0729, 0.5175, 0.1253], ["O", 0.0581, 0.1247, 0.2054], ["Hf", 0.1077, 0.95, 0.1578], ["Hf", 0.3242, 0.1081, 0.695], ["O", 0.0223, 0.5917, 0.8827], ["Hf", 0.2139, 0.8992, 0.8734], ["O", 0.0343, 0.8487, 0.8036], ["O", 0.8412, 0.1695, 0.1068], ["O", 0.5653, 0.2899, 0.3808], ["Hf", 0.7933, 0.4333, 0.5798], ["Al", 0.9054, 0.6094, 0.7651], ["O", 0.6358, 0.8197, 0.9773], ["O", 0.3615, 0.9563, 0.9657], ["Al", 0.1719, 0.6997, 0.3618], ["O", 0.1369, 0.7977, 0.0251], ["O", 0.8058, 0.1174, 0.3308], ["O", 0.0677, 0.9975, 0.9821], ["Al", 0.684, 0.9487, 0.8934], ["Al", 0.5968, 0.9088, 0.6218], ["Hf", 0.2031, 0.5435, 0.8289], ["Al", 0.0517, 0.3972, 0.3866], ["Al", 0.953, 0.5388, 0.0232], ["Al", 0.4706, 0.1758, 0.2994], ["O", 0.2348, 0.9909, 0.2793], ["O", 0.7578, 0.6985, 0.2578], ["O", 0.4122, 0.3747, 0.0713], ["O", 0.9258, 0.6484, 0.6144], ["Al", 0.9136, 0.7567, 0.2389], ["O", 0.907, 0.6816, 0.0829], ["O", 0.1828, 0.309, 0.0303], ["Hf", 0.6338, 0.7294, 0.1332], ["O", 0.0816, 0.5647, 0.3923], ["O", 0.1827, 0.5894, 0.6489], ["O", 0.3158, 0.7113, 0.4399], ["O", 0.5648, 0.631, 0.4372], ["Al", 0.5485, 0.9656, 0.2468], ["O", 0.5569, 0.5939, 0.7745], ["O", 0.9106, 0.7797, 0.4025], ["O", 0.2623, 0.6393, 0.2277], ["O", 0.0832, 0.7665, 0.2417], ["Hf", 0.4374, 0.6506, 0.3191], ["O", 0.7035, 0.5903, 0.6077], ["O", 0.9191, 0.9076, 0.1629], ["Hf", 0.1635, 0.1339, 0.3726], ["O", 0.4918, 0.0382, 0.6336], ["O", 0.8163, 0.7031, 0.8515], ["O", 0.4733, 0.7724, 0.6207], ["O", 0.2041, 0.159, 0.5709], ["O", 0.2696, 0.725, 0.8138], ["O", 0.6477, 0.3339, 0.6584]]}, "run_times": ["r²SCAN and HSE06 on the channel's crystal in our DFT code (8 atoms): 41 s on 16 vCPUs (AMD EPYC).", "melt, quench and vibrations of the glass with PET-MAD, 6 runs (110 atoms): 1,183 to 3,055 s each on 4 vCPUs (AMD EPYC, Intel Xeon).", "r²SCAN relaxation of the glass in our DFT code, 6 runs (110 atoms): 103 to 421 s each on 16 vCPUs (AMD EPYC, Intel Xeon).", "levels of the glass in our DFT code, once with HSE06 and twice with dielectric-dependent PBE0, 6 runs (110 atoms): 289 to 497 s each on 16 vCPUs (AMD EPYC).", "melt and quench of the insulator on the channel with PET-MAD, 10 runs (243 atoms): 685 to 2,517 s each on 16 vCPUs (AMD EPYC, Intel Xeon).", "r²SCAN relaxation of the stack in our DFT code, 10 runs (243 atoms): 217 to 329 s each on 16 vCPUs (AMD EPYC)."]}